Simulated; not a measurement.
{"material": "Os on AlN(000-1)", "family": "contacts to nitride semiconductors", "design": {"semiconductor": "AlN", "face": "(000-1)", "contact": "Os"}, "name": "Os on AlN(000-1)", "semiconductor": "AlN", "semiconductor_face": "(000-1)", "contact": "Os", "contact_structure": "hcp", "contact_space_group": "P6_3/mmc", "spin": "none, so any magnetic order is left out", "terminating_element": null, "segregated_element": null, "method": "Periodic cells of alternating semiconductor and contact, each with two interfaces and its own orientation of the contact, which takes the strain. The learned potential PET-MAD chose each cell's endings and arrangement. Our DFT code then relaxed all but the semiconductor's middle in r²SCAN (PAW, 480 eV). A barrier joins r²SCAN's Fermi level to the bulk's HSE06 band edges through the electrostatic potential in that middle, with spin–orbit coupling in the valence edge. It is the named face's, and the interface energy is the mean of that face's and the opposite one's. The interface energy is against the bulk semiconductor and the strained contact, whose strain energy is the learned potential's, at the chemical potentials given, and against the pure element for any added atoms. A relaxation has settled once its forces are under 0.12 eV/Å and the next step promises under 0.03 eV, or once they are under 0.35 eV/Å and two steps have gained under 0.03 eV.", "check_against_measurements": {"summary": "This method failed its comparison with measurements on such contacts. Against published electron barriers of 13 contacts on GaN and AlN, it was 1.16 eV off (root mean square), though studies of n-type and p-type layers differ by more than that among themselves. Within one study, the difference between two contacts was 1.00 eV off, which is worse than the 0.42 eV of predicting none. AlGaN₂, BN, most compounds and interface energies are unchecked. That comparison came before the search was made to favour stoichiometric faces, and a rerun of most of its cases was still worse than predicting none. The calculated gaps of GaN and AlN are 3.15 and 5.61 eV, against a measured 3.43 (Liu et al., MRS Proceedings) and 6.02 (Physical Review B 82, 075208, 2010). So these values are this method's, and aren't known to be a real contact's.", "properties": {}}, "notes": ["on this polar face the barrier is rough, as the potential's slope in the semiconductor's middle is followed in a straight line to the face", "every interface is clean and at 0 K; the search lets the outer 3 to 4 Å of each crystal mix, which for a reactive metal can take up most or all of the contact, as that may be only 11 Å thick", "the search is short and can miss the lowest arrangement, and the barriers have no image lowering or band bending", "the k-mesh is shifted to leave out the zone's centre, so states at a band's very edge aren't sampled; a negative barrier means that the Fermi level lies in the band, and its size is rough", "VASP supplied the band edges' small steps from the k-mesh to the true extrema, and the spin–orbit shift", "the search could add or remove outer atoms, so the element that meets the contact needn't be the one that usually ends this face"], "electron_barrier_eV": 2.97, "hole_barrier_eV": 2.64, "hse06_band_gap_eV": 5.61, "interface_energy_J_per_m2": 3.07, "values_are": "means over the cells", "cells_without_a_result": 0, "barrier_standard_error_eV": 0.89, "barrier_standard_error_is": "from these cells' scatter", "chemical_potentials_against_the_elements_eV": {"Al": -1.63, "N": -1.63, "Os": 0.0}, "cells": [{"contact_face": "(0001)", "contact_strains_percent": [0.1, 0.1], "area_angstrom2": 58.5, "formula": "Al62N56Os72", "electron_barrier_eV": 2.08, "hole_barrier_eV": 3.53, "interface_energy_J_per_m2": 3.0, "rough_electron_barrier_at_the_opposite_face_eV": 3.5, "k_mesh": [4, 4, 1], "largest_force_eV_per_angstrom": 0.06, "relaxation_settled": true, "thickest_mixed_layer_angstrom": 0.0, "contact_atoms": 72, "contact_atoms_over_3.6_angstrom_from_the_semiconductors": 55, "structure_from_the_learned_potential": {"lattice_angstrom": [[6.212, 5.38, 0.0], [-7.765, 2.69, 0.0], [4.668, 1.474, 39.538]], "species": ["Os", "Os", "Os", "Os", "Os", "Os", "Os", "Os", "Os", "Os", "Os", "Os", "Os", "Os", "Os", "Os", "Os", "Os", "Al", "Al", "Al", "Al", "Al", "Al", "Al", "N", "N", "N", "N", "N", "N", "N", "Al", "Al", "Al", "Al", "Al", "Al", "Al", "N", "N", "N", "N", "N", "N", "N", "Al", "Al", "Al", "Al", "Al", "Al", "Al", "N", "N", "N", "N", "N", "N", "N", "Al", "Al", "Al", "Al", "Al", "Al", "Al", "N", "N", "N", "N", "N", "N", "N", "Al", "Al", "Al", "Al", "Al", "Al", "Al", "N", "N", "N", "N", "N", "N", "N", "Al", "Al", "Al", "Al", "Al", "Al", "Al", "N", "N", "N", "N", "N", "N", "N", "Al", "Al", "Al", "Al", "Al", "Al", "Al", "N", "N", "N", "N", "N", "N", "N", "Al", "Al", "Al", "Al", "Al", "Al", "Al", "N", "N", "N", "N", "N", "N", "N", "Al", "Al", "Al", "Al", "Al", "Al", "Os", "Os", "Os", "Os", "Os", "Os", "Os", "Os", "Os", "Os", "Os", "Os", "Os", "Os", "Os", "Os", "Os", "Os", "Os", "Os", "Os", "Os", "Os", "Os", "Os", "Os", "Os", "Os", "Os", "Os", "Os", "Os", "Os", "Os", "Os", "Os", "Os", "Os", "Os", "Os", "Os", "Os", "Os", "Os", "Os", "Os", "Os", "Os", "Os", "Os", "Os", "Os", "Os", "Os"], "cartesian_positions_angstrom": [[2.061, 4.815, -14.934], [-3.106, 6.582, -14.933], [-5.205, 4.794, -14.931], [-2.09, 1.219, -14.91], [-2.593, 3.905, -14.91], [-0.014, 2.997, -14.91], [-0.509, 5.694, -14.891], [-4.681, 2.128, -14.889], [-7.27, 2.987, -14.889], [3.605, 5.09, -12.822], [-3.639, 5.109, -12.82], [1.552, 3.307, -12.82], [-3.101, 2.418, -12.78], [-1.047, 4.183, -12.782], [-0.547, 1.524, -12.781], [1.041, 5.981, -12.77], [-1.587, 6.882, -12.771], [-5.704, 3.328, -12.766], [-4.623, 2.67, -10.313], [-1.552, 2.69, -10.316], [-0.002, 0.039, -10.312], [-0.035, 5.358, -10.31], [1.563, 2.698, -10.262], [-3.115, 5.384, -10.261], [3.107, 5.367, -10.259], [-6.19, 3.579, -9.702], [1.535, 6.261, -9.699], [-1.556, 6.298, -9.696], [-1.548, 0.907, -9.659], [-3.098, 3.576, -9.66], [-0.01, 3.585, -9.658], [3.107, 3.585, -9.619], [-6.205, 3.583, -7.761], [1.546, 6.273, -7.76], [-1.553, 6.284, -7.759], [-1.55, 0.903, -7.747], [-3.102, 3.581, -7.747], [-0.007, 3.586, -7.746], [3.106, 3.586, -7.728], [0.004, 0.003, -7.182], [-4.66, 2.685, -7.182], [-0.004, 5.382, -7.181], [1.548, 2.683, -7.177], [3.103, 5.387, -7.177], [-3.098, 5.378, -7.176], [-1.553, 2.69, -7.164], [-4.659, 2.689, -5.269], [-3.102, 5.379, -5.266], [-1.552, 2.69, -5.262], [0.0, 5.381, -5.268], [0.002, 0.0, -5.269], [1.551, 2.687, -5.266], [3.105, 5.383, -5.266], [-6.212, 3.585, -4.684], [3.106, 3.586, -4.688], [-3.108, 3.586, -4.683], [-1.552, 6.276, -4.684], [-1.552, 0.895, -4.684], [0.0, 3.587, -4.683], [1.552, 6.276, -4.684], [-6.212, 3.586, -2.781], [3.106, 3.586, -2.781], [-3.106, 3.586, -2.781], [-1.553, 6.276, -2.781], [-1.553, 0.897, -2.781], [0.0, 3.586, -2.781], [1.553, 6.276, -2.781], [-4.659, 2.69, -2.193], [-3.106, 5.38, -2.193], [-1.553, 2.69, -2.193], [0.0, 5.38, -2.193], [0.0, 0.0, -2.193], [1.553, 2.69, -2.193], [3.106, 5.38, -2.193], [-4.659, 2.69, -0.294], [-3.106, 5.38, -0.294], [-1.553, 2.69, -0.294], [0.0, 5.38, -0.294], [0.0, 0.0, -0.294], [1.553, 2.69, -0.294], [3.106, 5.38, -0.294], [-6.212, 3.586, 0.294], [3.106, 3.586, 0.294], [-3.106, 3.586, 0.294], [-1.553, 6.276, 0.294], [-1.553, 0.897, 0.294], [0.0, 3.586, 0.294], [1.553, 6.276, 0.294], [-6.212, 3.586, 2.193], [3.106, 3.586, 2.193], [-3.106, 3.586, 2.193], [-1.553, 6.276, 2.193], [-1.553, 0.897, 2.193], [0.0, 3.586, 2.193], [1.553, 6.276, 2.193], [-4.659, 2.69, 2.781], [-3.106, 5.38, 2.781], [-1.553, 2.69, 2.781], [0.0, 5.38, 2.781], [0.0, 0.0, 2.781], [1.553, 2.69, 2.781], [3.106, 5.38, 2.781], [-4.658, 2.69, 4.685], [-3.106, 5.38, 4.666], [-1.555, 2.695, 4.663], [0.007, 5.379, 4.663], [0.001, -0.002, 4.666], [1.551, 2.685, 4.663], [3.108, 5.381, 4.666], [-6.229, 3.59, 5.269], [3.1, 3.588, 5.297], [-3.094, 3.599, 5.269], [-1.552, 6.269, 5.298], [-1.547, 0.901, 5.298], [0.0, 3.586, 5.28], [1.558, 6.259, 5.269], [-0.0, 3.586, 7.145], [3.076, 3.604, 7.173], [-1.522, 0.914, 7.174], [-1.553, 6.241, 7.173], [1.576, 6.338, 7.156], [-6.17, 3.536, 7.156], [-3.171, 3.575, 7.157], [-4.66, 2.689, 7.691], [-1.562, 2.731, 7.788], [1.522, 2.662, 7.788], [0.041, 5.366, 7.788], [-3.145, 5.388, 7.803], [-1.54, 8.031, 7.803], [3.134, 5.409, 7.802], [1.33, 2.427, 9.644], [-1.668, 3.015, 9.644], [0.34, 5.318, 9.644], [-1.422, 7.743, 9.662], [-3.451, 5.428, 9.662], [3.321, 5.652, 9.662], [0.0, 3.585, 11.487], [4.659, 4.482, 11.492], [0.56, 0.954, 11.683], [1.999, 5.386, 11.682], [-2.119, 1.752, 11.681], [-2.56, 4.417, 11.682], [-0.528, 6.339, 11.683], [2.646, 2.666, 11.683], [-4.659, 2.688, 11.744], [-0.528, 2.108, 13.786], [-1.018, 4.78, 13.786], [1.54, 3.867, 13.787], [-3.106, 2.974, 13.798], [1.021, 6.579, 13.799], [-5.684, 3.891, 13.8], [3.613, 5.643, 13.793], [-3.592, 5.688, 13.793], [-1.58, 7.495, 13.795], [2.596, 2.69, 15.959], [-0.002, 3.584, 15.958], [0.512, 0.902, 15.959], [-2.581, 4.481, 15.958], [-2.074, 1.782, 15.959], [4.657, 4.481, 15.967], [-4.66, 2.687, 15.978], [2.065, 5.37, 15.959], [-0.526, 6.28, 15.96], [-5.697, 3.887, 18.125], [-0.522, 2.092, 18.125], [-1.556, 7.474, 18.129], [-3.105, 2.986, 18.124], [3.619, 5.675, 18.128], [-3.624, 5.676, 18.128], [1.031, 6.571, 18.124], [1.551, 3.882, 18.125], [-1.037, 4.782, 18.125], [2.586, 2.69, 20.292], [-0.003, 3.586, 20.29], [0.515, 0.897, 20.29], [-2.591, 4.479, 20.29], [-2.072, 1.79, 20.29], [4.655, 4.48, 20.292], [-4.66, 2.687, 20.289], [2.068, 5.376, 20.292], [-0.522, 6.274, 20.29], [-5.695, 3.886, 22.45], [-0.521, 2.099, 22.452], [-1.56, 7.471, 22.45], [-3.102, 2.983, 22.452], [3.624, 5.678, 22.457], [-3.628, 5.672, 22.458], [1.032, 6.57, 22.45], [1.546, 3.887, 22.457], [-1.045, 4.777, 22.453]]}, "structure_relaxed_in_r2scan": {"lattice_angstrom": [[6.212, 5.38, 0.0], [-7.765, 2.69, 0.0], [4.678, 1.494, 39.518]], "species": ["Os", "Os", "Os", "Os", "Os", "Os", "Os", "Os", "Os", "Os", "Os", "Os", "Os", "Os", "Os", "Os", "Os", "Os", "Al", "Al", "Al", "Al", "Al", "Al", "Al", "N", "N", "N", "N", "N", "N", "N", "Al", "Al", "Al", "Al", "Al", "Al", "Al", "N", "N", "N", "N", "N", "N", "N", "Al", "Al", "Al", "Al", "Al", "Al", "Al", "N", "N", "N", "N", "N", "N", "N", "Al", "Al", "Al", "Al", "Al", "Al", "Al", "N", "N", "N", "N", "N", "N", "N", "Al", "Al", "Al", "Al", "Al", "Al", "Al", "N", "N", "N", "N", "N", "N", "N", "Al", "Al", "Al", "Al", "Al", "Al", "Al", "N", "N", "N", "N", "N", "N", "N", "Al", "Al", "Al", "Al", "Al", "Al", "Al", "N", "N", "N", "N", "N", "N", "N", "Al", "Al", "Al", "Al", "Al", "Al", "Al", "N", "N", "N", "N", "N", "N", "N", "Al", "Al", "Al", "Al", "Al", "Al", "Os", "Os", "Os", "Os", "Os", "Os", "Os", "Os", "Os", "Os", "Os", "Os", "Os", "Os", "Os", "Os", "Os", "Os", "Os", "Os", "Os", "Os", "Os", "Os", "Os", "Os", "Os", "Os", "Os", "Os", "Os", "Os", "Os", "Os", "Os", "Os", "Os", "Os", "Os", "Os", "Os", "Os", "Os", "Os", "Os", "Os", "Os", "Os", "Os", "Os", "Os", "Os", "Os", "Os"], "cartesian_positions_angstrom": [[2.062, 4.792, -14.957], [-3.122, 6.563, -14.962], [-5.208, 4.777, -14.96], [-2.089, 1.197, -14.931], [-2.607, 3.888, -14.935], [-0.018, 2.988, -14.935], [-0.523, 5.681, -14.922], [-4.684, 2.103, -14.924], [-7.276, 2.971, -14.926], [3.603, 5.079, -12.859], [-3.622, 5.097, -12.856], [1.567, 3.276, -12.862], [-3.084, 2.394, -12.826], [-1.034, 4.178, -12.83], [-0.522, 1.503, -12.827], [1.048, 5.969, -12.814], [-1.579, 6.879, -12.814], [-5.675, 3.305, -12.816], [-4.63, 2.682, -10.309], [-1.558, 2.694, -10.321], [-0.007, 0.028, -10.304], [-0.026, 5.359, -10.311], [1.563, 2.698, -10.293], [-3.119, 5.382, -10.296], [3.107, 5.369, -10.287], [-6.199, 3.582, -9.689], [1.54, 6.266, -9.69], [-1.559, 6.29, -9.687], [-1.552, 0.908, -9.655], [-3.101, 3.583, -9.649], [-0.008, 3.582, -9.655], [3.106, 3.587, -9.63], [-6.206, 3.585, -7.776], [1.547, 6.273, -7.776], [-1.556, 6.283, -7.775], [-1.551, 0.904, -7.762], [-3.103, 3.584, -7.76], [-0.006, 3.586, -7.763], [3.106, 3.587, -7.754], [0.004, 0.003, -7.174], [-4.66, 2.685, -7.174], [-0.005, 5.383, -7.174], [1.55, 2.686, -7.169], [3.103, 5.386, -7.17], [-3.101, 5.38, -7.166], [-1.553, 2.691, -7.157], [-4.66, 2.689, -5.276], [-3.104, 5.38, -5.272], [-1.553, 2.691, -5.269], [-0.001, 5.381, -5.276], [0.001, 0.001, -5.276], [1.551, 2.688, -5.274], [3.105, 5.383, -5.274], [-6.212, 3.586, -4.676], [3.106, 3.587, -4.678], [-3.108, 3.586, -4.675], [-1.552, 6.278, -4.676], [-1.552, 0.896, -4.676], [0.0, 3.588, -4.675], [1.552, 6.277, -4.676], [-6.212, 3.586, -2.781], [3.106, 3.586, -2.781], [-3.106, 3.586, -2.781], [-1.553, 6.276, -2.781], [-1.553, 0.897, -2.781], [0.0, 3.586, -2.781], [1.553, 6.276, -2.781], [-4.659, 2.69, -2.193], [-3.106, 5.38, -2.193], [-1.553, 2.69, -2.193], [0.0, 5.38, -2.193], [0.0, 0.0, -2.193], [1.553, 2.69, -2.193], [3.106, 5.38, -2.193], [-4.659, 2.69, -0.294], [-3.106, 5.38, -0.294], [-1.553, 2.69, -0.294], [0.0, 5.38, -0.294], [0.0, 0.0, -0.294], [1.553, 2.69, -0.294], [3.106, 5.38, -0.294], [-6.212, 3.586, 0.294], [3.106, 3.586, 0.294], [-3.106, 3.586, 0.294], [-1.553, 6.276, 0.294], [-1.553, 0.897, 0.294], [0.0, 3.586, 0.294], [1.553, 6.276, 0.294], [-6.212, 3.586, 2.193], [3.106, 3.586, 2.193], [-3.106, 3.586, 2.193], [-1.553, 6.276, 2.193], [-1.553, 0.897, 2.193], [0.0, 3.586, 2.193], [1.553, 6.276, 2.193], [-4.659, 2.69, 2.781], [-3.106, 5.38, 2.781], [-1.553, 2.69, 2.781], [0.0, 5.38, 2.781], [0.0, 0.0, 2.781], [1.553, 2.69, 2.781], [3.106, 5.38, 2.781], [-4.66, 2.69, 4.699], [-3.108, 5.38, 4.675], [-1.556, 2.696, 4.671], [0.006, 5.378, 4.671], [-0.0, -0.002, 4.675], [1.548, 2.685, 4.671], [3.107, 5.381, 4.675], [-6.23, 3.591, 5.261], [3.098, 3.588, 5.286], [-3.094, 3.6, 5.26], [-1.552, 6.268, 5.287], [-1.548, 0.902, 5.287], [-0.001, 3.586, 5.271], [1.558, 6.259, 5.26], [-0.002, 3.586, 7.151], [3.074, 3.602, 7.175], [-1.525, 0.914, 7.177], [-1.553, 6.241, 7.176], [1.578, 6.331, 7.164], [-6.178, 3.537, 7.165], [-3.168, 3.581, 7.164], [-4.66, 2.689, 7.669], [-1.564, 2.734, 7.772], [1.517, 2.659, 7.773], [0.043, 5.365, 7.772], [-3.146, 5.393, 7.785], [-1.546, 8.028, 7.785], [3.136, 5.405, 7.784], [1.315, 2.434, 9.636], [-1.664, 3.024, 9.634], [0.349, 5.301, 9.632], [-1.448, 7.736, 9.65], [-3.454, 5.456, 9.649], [3.335, 5.632, 9.651], [-0.016, 3.579, 11.579], [4.665, 4.487, 11.568], [0.57, 0.948, 11.658], [1.991, 5.39, 11.66], [-2.131, 1.759, 11.658], [-2.569, 4.423, 11.663], [-0.53, 6.321, 11.659], [2.643, 2.668, 11.66], [-4.666, 2.687, 11.699], [-0.526, 2.09, 13.766], [-1.03, 4.787, 13.768], [1.556, 3.875, 13.767], [-3.107, 2.975, 13.764], [1.021, 6.579, 13.764], [-5.679, 3.895, 13.765], [3.616, 5.655, 13.762], [-3.595, 5.683, 13.763], [-1.565, 7.491, 13.763], [2.592, 2.689, 15.91], [-0.012, 3.582, 15.908], [0.513, 0.899, 15.91], [-2.593, 4.477, 15.911], [-2.085, 1.783, 15.907], [4.654, 4.483, 15.905], [-4.67, 2.686, 15.912], [2.056, 5.375, 15.906], [-0.533, 6.279, 15.91], [-5.679, 3.887, 18.096], [-0.506, 2.094, 18.095], [-1.539, 7.476, 18.098], [-3.092, 2.989, 18.095], [3.636, 5.679, 18.098], [-3.606, 5.682, 18.096], [1.048, 6.576, 18.097], [1.568, 3.885, 18.096], [-1.02, 4.784, 18.095], [2.585, 2.69, 20.246], [-0.004, 3.585, 20.239], [0.512, 0.896, 20.245], [-2.596, 4.481, 20.244], [-2.078, 1.787, 20.245], [4.651, 4.482, 20.245], [-4.666, 2.686, 20.241], [2.062, 5.376, 20.245], [-0.531, 6.275, 20.245], [-5.682, 3.887, 22.422], [-0.509, 2.1, 22.426], [-1.544, 7.477, 22.429], [-3.093, 2.986, 22.422], [3.634, 5.68, 22.433], [-3.612, 5.676, 22.432], [1.043, 6.574, 22.422], [1.561, 3.886, 22.431], [-1.031, 4.779, 22.424]]}}, {"contact_face": "(0001)", "contact_strains_percent": [-1.7, -1.7], "area_angstrom2": 25.1, "formula": "Al26N24Os32", "electron_barrier_eV": 3.86, "hole_barrier_eV": 1.75, "interface_energy_J_per_m2": 3.15, "rough_electron_barrier_at_the_opposite_face_eV": 3.23, "k_mesh": [6, 6, 1], "largest_force_eV_per_angstrom": 0.093, "relaxation_settled": true, "thickest_mixed_layer_angstrom": 0.0, "contact_atoms": 32, "contact_atoms_over_3.6_angstrom_from_the_semiconductors": 25, "structure_from_the_learned_potential": {"lattice_angstrom": [[4.659, 2.69, 0.0], [-4.659, 2.69, 0.0], [-0.775, -1.362, 39.664]], "species": ["Os", "Os", "Os", "Os", "Os", "Os", "Os", "Os", "Al", "Al", "Al", "N", "N", "N", "Al", "Al", "Al", "N", "N", "N", "Al", "Al", "Al", "N", "N", "N", "Al", "Al", "Al", "N", "N", "N", "Al", "Al", "Al", "N", "N", "N", "Al", "Al", "Al", "N", "N", "N", "Al", "Al", "Al", "N", "N", "N", "Al", "Al", "Al", "N", "N", "N", "Al", "Al", "Os", "Os", "Os", "Os", "Os", "Os", "Os", "Os", "Os", "Os", "Os", "Os", "Os", "Os", "Os", "Os", "Os", "Os", "Os", "Os", "Os", "Os", "Os", "Os"], "cartesian_positions_angstrom": [[3.095, 2.705, -14.946], [0.773, 1.377, -14.945], [0.783, 4.052, -14.946], [-1.555, 2.711, -14.941], [-0.002, 0.023, -12.84], [2.312, 4.048, -12.795], [0.013, 2.704, -12.793], [2.327, 1.384, -12.794], [-1.554, 2.689, -10.311], [1.554, 2.689, -10.303], [4.658, 2.689, -10.244], [-0.001, 3.571, -9.67], [1.566, 0.902, -9.668], [-1.565, 0.904, -9.667], [-3.101, 3.589, -7.749], [-0.002, 3.58, -7.749], [-1.56, 0.901, -7.748], [-0.001, -0.0, -7.189], [1.551, 2.69, -7.173], [-1.554, 2.69, -7.172], [-1.553, 2.69, -5.264], [0.0, 0.0, -5.272], [1.553, 2.69, -5.265], [1.551, 0.895, -4.687], [-1.552, 0.895, -4.687], [-0.0, 3.588, -4.687], [1.553, 0.897, -2.781], [-1.553, 0.897, -2.781], [0.0, 3.586, -2.781], [-1.553, 2.69, -2.193], [0.0, 0.0, -2.193], [1.553, 2.69, -2.193], [-1.553, 2.69, -0.294], [0.0, 0.0, -0.294], [1.553, 2.69, -0.294], [1.553, 0.897, 0.294], [-1.553, 0.897, 0.294], [0.0, 3.586, 0.294], [1.553, 0.897, 2.193], [-1.553, 0.897, 2.193], [0.0, 3.586, 2.193], [-1.553, 2.69, 2.781], [0.0, 0.0, 2.781], [1.553, 2.69, 2.781], [-1.552, 2.69, 4.67], [0.001, 0.0, 4.703], [1.554, 2.69, 4.669], [1.57, 0.906, 5.27], [-1.569, 0.905, 5.27], [0.002, 3.568, 5.27], [0.002, 3.635, 7.165], [3.148, 3.561, 7.166], [1.511, 0.874, 7.166], [-0.0, -0.0, 7.676], [-1.551, 2.69, 7.779], [1.554, 2.69, 7.788], [-1.548, 2.696, 9.613], [1.555, 2.694, 9.628], [-2.322, 1.359, 11.615], [-0.004, 2.694, 11.617], [-2.32, 4.034, 11.618], [0.005, 0.007, 11.697], [-0.773, 4.043, 13.78], [-3.106, 2.696, 13.78], [-0.773, 1.348, 13.782], [1.555, 2.696, 13.802], [0.002, 0.005, 15.99], [-2.327, 1.351, 15.976], [2.332, 1.349, 15.976], [0.0, 2.695, 15.976], [-0.777, 4.04, 18.16], [1.553, 2.696, 18.164], [-3.105, 2.696, 18.16], [-0.777, 1.352, 18.16], [-0.001, 0.005, 20.346], [-2.33, 1.35, 20.343], [2.33, 1.35, 20.345], [-0.0, 2.695, 20.345], [-0.778, 4.041, 22.528], [1.553, 2.696, 22.525], [-3.108, 2.694, 22.525], [-0.779, 1.352, 22.525]]}, "structure_relaxed_in_r2scan": {"lattice_angstrom": [[4.659, 2.69, 0.0], [-4.659, 2.69, 0.0], [-0.778, -1.364, 39.642]], "species": ["Os", "Os", "Os", "Os", "Os", "Os", "Os", "Os", "Al", "Al", "Al", "N", "N", "N", "Al", "Al", "Al", "N", "N", "N", "Al", "Al", "Al", "N", "N", "N", "Al", "Al", "Al", "N", "N", "N", "Al", "Al", "Al", "N", "N", "N", "Al", "Al", "Al", "N", "N", "N", "Al", "Al", "Al", "N", "N", "N", "Al", "Al", "Al", "N", "N", "N", "Al", "Al", "Os", "Os", "Os", "Os", "Os", "Os", "Os", "Os", "Os", "Os", "Os", "Os", "Os", "Os", "Os", "Os", "Os", "Os", "Os", "Os", "Os", "Os", "Os", "Os"], "cartesian_positions_angstrom": [[3.103, 2.705, -14.97], [0.766, 1.374, -14.967], [0.78, 4.069, -14.966], [-1.553, 2.714, -14.984], [-0.009, 0.02, -12.855], [2.327, 4.065, -12.831], [0.004, 2.705, -12.83], [2.322, 1.386, -12.835], [-1.554, 2.687, -10.296], [1.555, 2.687, -10.3], [4.66, 2.688, -10.264], [-0.0, 3.572, -9.663], [1.563, 0.9, -9.659], [-1.563, 0.9, -9.66], [-3.1, 3.589, -7.757], [-0.0, 3.577, -7.758], [-1.56, 0.899, -7.757], [-0.0, -0.002, -7.181], [1.553, 2.689, -7.164], [-1.553, 2.689, -7.164], [-1.553, 2.689, -5.266], [-0.0, -0.001, -5.274], [1.553, 2.689, -5.266], [1.551, 0.895, -4.682], [-1.552, 0.895, -4.682], [-0.0, 3.587, -4.682], [1.553, 0.897, -2.781], [-1.553, 0.897, -2.781], [0.0, 3.586, -2.781], [-1.553, 2.69, -2.193], [0.0, 0.0, -2.193], [1.553, 2.69, -2.193], [-1.553, 2.69, -0.294], [0.0, 0.0, -0.294], [1.553, 2.69, -0.294], [1.553, 0.897, 0.294], [-1.553, 0.897, 0.294], [0.0, 3.586, 0.294], [1.553, 0.897, 2.193], [-1.553, 0.897, 2.193], [0.0, 3.586, 2.193], [-1.553, 2.69, 2.781], [0.0, 0.0, 2.781], [1.553, 2.69, 2.781], [-1.553, 2.691, 4.677], [0.0, 0.001, 4.707], [1.554, 2.691, 4.676], [1.568, 0.907, 5.268], [-1.567, 0.906, 5.268], [0.001, 3.57, 5.268], [0.003, 3.635, 7.173], [3.146, 3.564, 7.172], [1.512, 0.877, 7.172], [0.001, 0.002, 7.688], [-1.552, 2.692, 7.774], [1.554, 2.692, 7.785], [-1.558, 2.693, 9.603], [1.559, 2.694, 9.621], [-2.318, 1.361, 11.636], [-0.011, 2.7, 11.641], [-2.324, 4.026, 11.637], [0.006, 0.005, 11.704], [-0.768, 4.046, 13.793], [-3.11, 2.695, 13.795], [-0.768, 1.345, 13.793], [1.557, 2.696, 13.793], [0.009, 0.006, 15.96], [-2.32, 1.353, 15.95], [2.339, 1.349, 15.952], [0.01, 2.696, 15.954], [-0.785, 4.041, 18.15], [1.545, 2.696, 18.152], [-3.118, 2.696, 18.154], [-0.785, 1.35, 18.151], [0.008, 0.007, 20.316], [-2.318, 1.351, 20.307], [2.34, 1.348, 20.309], [0.014, 2.697, 20.309], [-0.786, 4.041, 22.512], [1.548, 2.694, 22.517], [-3.118, 2.695, 22.514], [-0.784, 1.355, 22.513]]}}], "notes_on_the_results": {"known_limit": "This design's search didn't favour stoichiometric faces.", "notes": ["the chemical potentials given are in the middle of the range that the two crystals allow; the search could add or remove atoms at those, as if from a reservoir, and the interface energy includes what that gained; had the two crystals been their only source, with pure elements left over, the same cells would give about 4.3 J/m², or less if those elements reacted in turn"]}, "run_times": ["structure search with the learned potential PET-MAD, 2 runs (82 to 190 atoms): 460 to 720 s each on 16 vCPUs (AMD EPYC).", "r²SCAN relaxation in our DFT code, 2 runs (82 to 190 atoms): 72 to 217 s each on 16 vCPUs (AMD EPYC).", "r²SCAN single point in our DFT code (190 atoms): 1,702 s on 16 vCPUs (AMD EPYC).", "r²SCAN single point in our DFT code (82 atoms): 95 s on 16 vCPUs (AMD EPYC)."]}